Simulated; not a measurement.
{"series": "Al(CH3CH(CH2)CH3)2* + TiBr4* → Al(CH3CH(CH2)CH3)2Br* + TiBr3* (CH3CH(CH2)CH3 is isobutyl, C4H9), on the clean faces of conductors", "what_changes": "the face", "about": "These values are gathered from the members' own records, and the series may have further members that aren't given here. A pair of members is compared in the methods that have both. The methods disagree on it if two put it in opposite orders, each by more than any stated margin, and it's otherwise too close to tell if one is within that margin. Signs are counted likewise. A percentage is null where the mean size is within the margin. Agreement between methods doesn't show that they're right.", "quantities": [{"quantity": "the reaction's energy, in eV", "methods_and_checks": ["Plane-wave PAW DFT. rev-vdW-DF2 made the structures and vibrations, from starts that learned potentials proposed, and r²SCAN+rVV10, optB88-vdW and RPBE are single points on those structures. optB88-vdW is close kin to rev-vdW-DF2, so their agreement shows little, and RPBE has no dispersion, so it binds large fragments too weakly. A star marks what is adsorbed. Each fragment is alone in its cell on a clean face, where a film that grows is crowded and rough. Energies are electronic, with no zero-point energy unless they say so. Against 9 binding energies of H, O and small molecules on Ru, Rh and Ir, derived from measurements, the mean absolute error was 0.33 eV (29% of the mean size) in rev-vdW-DF2, 0.49 (43%) in r²SCAN+rVV10, 0.33 (29%) in optB88-vdW and 0.29 (25%) in RPBE. In rev-vdW-DF2, all of them were too strong. RPBE's error is mostly that of NH₃ and two alkanes, which it binds too weakly or not at all. In rev-vdW-DF2, 7 differences between them of over 0.2 eV (0.61 on average) were 25% off, and 100% had the right sign. So rev-vdW-DF2 missed our pass mark (0.2 eV and 25%, with differences under 50% off and 85% right in sign). Trends between faces are barely tested. No measured case had a halogen, a precursor or a large ligand, or was on Mo or a compound. In all 26 whole reactions that were checked against tabulated enthalpies (of metal halides, carbonyls and RuO₄), all four methods put the way from the gaseous precursor to the film too far uphill, by a mean 1.6 to 1.9 eV a molecule (47% to 57% of the mean size). Their spread doesn't show this error, and how it's shared among the steps is unknown."], "members": [{"member": "Al₃Ti(110)", "note": "TiBr4* has a moment in r²SCAN+rVV10 that differs from rev-vdW-DF2's by over 2 μB, so that energy may include the slab's own magnetism. TiBr4* had the program's warning on its electronic state: unconfirmed state. TiBr3* has a moment in r²SCAN+rVV10 that differs from rev-vdW-DF2's by over 2 μB, so that energy may include the slab's own magnetism. TiBr3* had the program's warning on its electronic state: unconfirmed state.", "rev-vdW-DF2": 0.25, "r²SCAN+rVV10": 0.14, "optB88-vdW": 0.27, "RPBE": 0.27}, {"member": "γ-TiAl(110)", "note": "TiBr3* has a moment, but r²SCAN+rVV10 would make the whole slab a magnet. So that method ran without spin, and its energy includes rev-vdW-DF2's change with spin, of -0.00 eV. TiBr3* has a moment in RPBE that differs from rev-vdW-DF2's by over 2 μB, so that energy may include the slab's own magnetism.", "rev-vdW-DF2": 0.2, "r²SCAN+rVV10": 0.23, "optB88-vdW": 0.19, "RPBE": 0.11}], "agreement": {"margin": 0.05, "all methods but RPBE": {"on_each_member's_sign": {"agree": 2, "disagree": 0}, "on_each_pair's_order": {"agree": 0, "disagree": 1}}, "all methods": {"on_each_member's_sign": {"agree": 2, "disagree": 0}, "on_each_pair's_order": {"agree": 0, "disagree": 1}}, "r²SCAN+rVV10 against rev-vdW-DF2": {"on_each_member's_sign": {"agree": 2, "disagree": 0}, "on_each_pair's_order": {"agree": 0, "disagree": 0, "too_close_to_tell": 1}, "mean_difference": -0.04, "mean_absolute_difference_as_percent_of_the_mean_size": 31.1, "mean_absolute_difference_in_changes_between_members_as_percent_of_their_mean_size": null}, "optB88-vdW against rev-vdW-DF2": {"on_each_member's_sign": {"agree": 2, "disagree": 0}, "on_each_pair's_order": {"agree": 0, "disagree": 0, "too_close_to_tell": 1}, "mean_difference": 0.005, "mean_absolute_difference_as_percent_of_the_mean_size": 6.7, "mean_absolute_difference_in_changes_between_members_as_percent_of_their_mean_size": null}, "RPBE against rev-vdW-DF2": {"on_each_member's_sign": {"agree": 2, "disagree": 0}, "on_each_pair's_order": {"agree": 0, "disagree": 0, "too_close_to_tell": 1}, "mean_difference": -0.035, "mean_absolute_difference_as_percent_of_the_mean_size": 24.4, "mean_absolute_difference_in_changes_between_members_as_percent_of_their_mean_size": null}}}, {"quantity": "the barrier, as the rise from the reactants to the highest of them, the top and the products, in eV", "methods_and_checks": ["Plane-wave PAW DFT. rev-vdW-DF2 made the structures and vibrations, from starts that learned potentials proposed, and r²SCAN+rVV10, optB88-vdW and RPBE are single points on those structures. optB88-vdW is close kin to rev-vdW-DF2, so their agreement shows little, and RPBE has no dispersion, so it binds large fragments too weakly. A star marks what is adsorbed. Each fragment is alone in its cell on a clean face, where a film that grows is crowded and rough. Energies are electronic, with no zero-point energy unless they say so. Against 15 barriers of small molecules on Ru, Rh, Ir and NiAl, derived from measurements (three are those of functionals that match molecular beams, one of them RPBE), the mean absolute error was 0.41 eV (46% of the mean size) in rev-vdW-DF2, 0.50 (55%) in r²SCAN+rVV10, 0.35 (39%) in optB88-vdW and 0.16 (18%) in RPBE. On average rev-vdW-DF2 put the 7 from the gas 0.56 eV (77%) too low, the 5 splittings on the surface 0.29 eV (31%) too low and the 3 recombinations 0.28 eV (22%) too high. In rev-vdW-DF2, 29 differences between them of over 0.2 eV (0.87 on average) were 58% off, and 86% had the right sign. So rev-vdW-DF2 missed our pass mark (0.2 eV and 25%, with differences under 50% off and 85% right in sign). RPBE met it. Trends between faces are barely tested. No measured case had a halogen, a precursor or a large ligand, or was on Mo or a silicide. In all 26 whole reactions that were checked against tabulated enthalpies (of metal halides, carbonyls and RuO₄), all four methods put the way from the gaseous precursor to the film too far uphill, by a mean 1.6 to 1.9 eV a molecule (47% to 57% of the mean size). Their spread doesn't show this error, and how it's shared among the steps is unknown."], "members": [{"member": "Al₃Ti(110)", "note": "Further bonds part past its top. TiBr4* has a moment in r²SCAN+rVV10 that differs from rev-vdW-DF2's by over 2 μB, so that energy may include the slab's own magnetism. TiBr4* had the program's warning on its electronic state: unconfirmed state. TiBr3* has a moment in r²SCAN+rVV10 that differs from rev-vdW-DF2's by over 2 μB, so that energy may include the slab's own magnetism. TiBr3* had the program's warning on its electronic state: unconfirmed state. The top has a moment in r²SCAN+rVV10 that differs from rev-vdW-DF2's by over 2 μB, so that energy may include the slab's own magnetism. The top had the program's warning on its electronic state: unconfirmed state. ", "rev-vdW-DF2": 0.51, "r²SCAN+rVV10": 0.53, "optB88-vdW": 0.47, "RPBE": 0.87}, {"member": "γ-TiAl(110)", "note": "TiBr3* has a moment, but r²SCAN+rVV10 would make the whole slab a magnet. So that method ran without spin, and its energy includes rev-vdW-DF2's change with spin, of -0.00 eV. TiBr3* has a moment in RPBE that differs from rev-vdW-DF2's by over 2 μB, so that energy may include the slab's own magnetism. The top has a moment, but r²SCAN+rVV10 would make the whole slab a magnet. So that method ran without spin, and its energy includes rev-vdW-DF2's change with spin, of -0.00 eV. The top has a moment in RPBE that differs from rev-vdW-DF2's by over 2 μB, so that energy may include the slab's own magnetism. The top had the program's warning on its electronic state: unconfirmed state. The minimum just before the top, with the reactants side by side, lies 0.20 eV below them apart, so the barrier from there is that much higher.", "rev-vdW-DF2": 0.25, "r²SCAN+rVV10": 0.29, "optB88-vdW": 0.21, "RPBE": 0.36}], "agreement": {"margin": 0.05, "all methods but RPBE": {"on_each_member's_sign": {"agree": 2, "disagree": 0}, "on_each_pair's_order": {"agree": 1, "disagree": 0}}, "all methods": {"on_each_member's_sign": {"agree": 2, "disagree": 0}, "on_each_pair's_order": {"agree": 1, "disagree": 0}}, "r²SCAN+rVV10 against rev-vdW-DF2": {"on_each_member's_sign": {"agree": 2, "disagree": 0}, "on_each_pair's_order": {"agree": 1, "disagree": 0}, "mean_difference": 0.03, "mean_absolute_difference_as_percent_of_the_mean_size": 7.9, "mean_absolute_difference_in_changes_between_members_as_percent_of_their_mean_size": 7.7}, "optB88-vdW against rev-vdW-DF2": {"on_each_member's_sign": {"agree": 2, "disagree": 0}, "on_each_pair's_order": {"agree": 1, "disagree": 0}, "mean_difference": -0.04, "mean_absolute_difference_as_percent_of_the_mean_size": 10.5, "mean_absolute_difference_in_changes_between_members_as_percent_of_their_mean_size": 0.0}, "RPBE against rev-vdW-DF2": {"on_each_member's_sign": {"agree": 2, "disagree": 0}, "on_each_pair's_order": {"agree": 1, "disagree": 0}, "mean_difference": 0.235, "mean_absolute_difference_as_percent_of_the_mean_size": 61.8, "mean_absolute_difference_in_changes_between_members_as_percent_of_their_mean_size": 96.2}}}]}